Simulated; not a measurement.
{"formula": "Na5NdW4O16", "space_group": "I4_1/a", "property": "Bader charges", "method": {"name": "r²SCAN, with Bader's analysis of the density", "program": "our DFT code", "known_error": "In our tests on ten compounds of lanthanides with 4f in the core, our DFT code's charge on the lanthanide was 0.03 to 0.08 e higher than VASP's, and no other element's differed by more."}, "notes": ["Sites are numbered by element in the order of the structure's list, and are given only where an element's atoms differ by 0.05 e or more.", "A Bader charge is not an oxidation state: in a salt it's usually smaller, and in an alloy it also counts how the atoms share the space.", "Our own script averages the atoms' charges, and gives any maximum of the density on a bond between two like atoms of a non-metal or metalloid to those atoms.", "The values leave out spin–orbit coupling.", "The remaining notes are on the crystal's structure and ground state.", "Nd is calculated as trivalent, with its 4f electrons held in the core, so their moment and levels are left out. Its PAW file is pslibrary's, regenerated with an added f projector that was set by agreement with VASP.", "The gap in r²SCAN is usually too narrow, but the 4f levels that are left out, above all Pr's and Tb's, can really lie inside a wide gap, and make the real one narrower still.", "The ground state's values with spin–orbit coupling are our DFT code's without it, plus the changes that VASP finds in r²SCAN, since our DFT code can't add it with our PAW files that hold 4f electrons in the core."], "structure": {"origin_choice": 2, "cell": {"a": 11.567, "c": 11.387}, "sites": [["Na", "4a", 0, 0.25, 0.125], ["Na", "16f", 0.1217, 0.0452, 0.8422], ["Nd", "4b", 0, 0.25, 0.625], ["W", "16f", 0.0958, 0.0682, 0.3596], ["O", "16f", 0.0281, 0.3989, 0.2734], ["O", "16f", 0.0609, 0.3662, 0.7941], ["O", "16f", 0.0843, 0.4332, 0.561], ["O", "16f", 0.1832, 0.4659, 0.9852]], "relaxed_in": "r²SCAN", "starting_structure": "a calculated one from the Materials Project"}, "values": {"mean_charges_e": {"Na": 0.9, "Nd": 2.33, "W": 2.96, "O": -1.17}, "charges_of_unlike_sites_e": {"O1": -1.16, "O2": -1.18, "O3": -1.2, "O4": -1.12}, "mean_basin_volumes_Å3": {"Na": 9.0, "Nd": 15.6, "W": 10.8, "O": 17.0}}, "ground_state": {"method": "r²SCAN", "program": "our DFT code", "energy_above_hull_meV_per_atom": 5, "magnetic_order_without_4f_moments": "none"}, "run_times": {"this_property": ["Our DFT code, r²SCAN single point with Bader charges (52 atoms, 4×4×4 k-mesh): 32 s on 16 vCPUs (AMD EPYC)."]}}